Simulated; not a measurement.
{"formula": "CaLaMnCrO6", "space_group": "Pc", "property": "magnetic ground state among collinear orders", "method": {"name": "r²SCAN+U (U = 1.7 eV on Mn and 1 eV on Cr)", "program": "dft", "known_error": "On oxides and halides with a U in our tests, it told rightly whether a magnet has a net moment or is an antiferromagnet in 158 of 184, missed measured ordered moments by 0.3 μB on average, and gave an order to 10 of 11 that really have none. Its competing phases and elements may have used one too. Put on one zero, their energies agreed within 0.13 meV per atom in nine of ten, but about one magnetic run in fifty ended in another state."}, "notes": ["The moments are spins alone, and a site's is that within a sphere whose radius is about 0.4 of its atom's shortest bond.", "In our tests on oxides, the gap in r²SCAN with a U missed measured ones by 0.5 eV on average, and was about as often too wide as too narrow."], "caution": "Some of these results are doubtful; see the notes after them.", "values": {"magnetic_order": "ferrimagnetic", "kind_of_order_is_decided_in_this_method": true, "net_moment_μB_per_formula_unit": 0.0, "site_moments_μB": {"Mn": 2.51, "Cr": -2.36}, "list_of_orders": [{"order": "the ground state's order (spins opposed in all of the Cr–Mn pairs at 3.82 Å, none of the Cr–Cr pairs at 5.40 Å and none of the Mn–Mn pairs at 5.40 Å)", "energy_meV_per_magnetic_atom": -44}, {"order": "spins opposed in 2/3 of the Cr–Mn pairs at 3.82 Å, half of the Cr–Cr pairs at 5.40 Å and half of the Mn–Mn pairs at 5.40 Å", "energy_meV_per_magnetic_atom": -33}, {"order": "spins opposed in 2/3 of the Cr–Mn pairs at 3.82 Å, 2/3 of the Cr–Cr pairs at 5.40 Å and 2/3 of the Mn–Mn pairs at 5.40 Å", "energy_meV_per_magnetic_atom": -32}, {"order": "parallel spins", "energy_meV_per_magnetic_atom": 0}]}, "structure": {"cell": {"a": 5.394, "b": 5.393, "c": 9.325, "beta": 125.25}, "sites": [["Ca", "2a", 0, 0.2159, 0], ["La", "2a", 0.4893, 0.2708, 0.4999], ["Mn", "2a", 0.2432, 0.2505, 0.7503], ["Cr", "2a", 0.7423, 0.2512, 0.2494], ["O", "2a", 0.0563, 0.0229, 0.281], ["O", "2a", 0.4163, 0.4718, 0.2129], ["O", "2a", 0.4834, 0.0313, 0.7189], ["O", "2a", 0.5579, 0.2579, 0.9945], ["O", "2a", 0.9393, 0.2373, 0.505], ["O", "2a", 1.0018, 0.4616, 0.7867]], "relaxed_in": "r²SCAN+U (U = 1.7 eV on Mn and 1 eV on Cr)", "starting_structure": "a calculated one from the Alexandria database"}, "ground_state": {"method": "r²SCAN+U", "program": "dft", "energy_above_hull_meV_per_atom": 0}, "notes_on_the_results": {"notes": ["By their coarse meshes of k-points, the list's energies can be several meV off.", "Spins are opposed in all of the Cr–Mn pairs at 3.81 Å and in none of the Cr–Cr pairs at 5.39 Å. The pairs that O bridges at over 140° are Cr–O–Mn at 3.81 Å (157 to 162°), all opposed.", "This is the lowest state found from 19 collinear starts. The list's distances and energies, per Mn or Cr atom, are from rougher runs with fewer k-points, on the structure relaxed from parallel spins. With the two compared states relaxed and with the full k-points, this state lies 50 meV per Mn or Cr atom below parallel spins. The list leaves out further states, from −27 up."]}}